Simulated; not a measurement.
{"formula": "RbNdTa2O7", "space_group": "P4/mmm", "property": "phonon spectrum", "method": {"name": "harmonic phonons by finite displacements in r²SCAN", "program": "Our DFT code for the forces and phonopy 4.13 for the interpolation, with our own scripts for the force constants and sums", "known_error": "In our tests of r²SCAN, 11 of 136 crystals with a measured structure had an imaginary mode, and in 7 crystals whose lowest mode was at 20i to 73i cm⁻¹, VASP's lay within 9 cm⁻¹ of it."}, "notes": ["The force constants are from frozen waves at 8 distinct wavevectors, on a superlattice that is at least 10 Å across.", "The LO–TO splitting is from Born charges and ε∞ found by perturbation theory in our DFT code with r²SCAN.", "The zone's boundary is listed only where a wave doubles the cell.", "The dispersion's lines are in the reciprocal axes of the conventional cell, and run from Γ up to the wave that doubles the primitive cell. A point with * is interpolated, which is least sure for the lowest branches, and can make a real mode imaginary. At ζ = 0 the longitudinal modes have their shift for that direction.", "A negative frequency is an imaginary one.", "Our tests of these vibrations against measurement had no crystal with a partly filled 4f shell in the core.", "The values leave out spin–orbit coupling.", "The remaining notes are on the crystal's structure and ground state.", "Nd is calculated as trivalent, with its 4f electrons held in the core, so their moment and levels are left out. Its PAW file is pslibrary's, regenerated with an added f projector that was set by agreement with VASP.", "The gap in r²SCAN is usually too narrow, but the 4f levels that are left out, above all Pr's and Tb's, can really lie inside a wide gap, and make the real one narrower still.", "The ground state's values with spin–orbit coupling are our DFT code's without it, plus the changes that VASP finds in r²SCAN, since our DFT code can't add it with our PAW files that hold 4f electrons in the core."], "caution": "Some of these results are doubtful; see the notes after them.", "structure": {"cell": {"a": 3.864, "c": 11.187}, "sites": [["Rb", "1a", 0, 0, 0], ["Nd", "1b", 0, 0, 0.5], ["Ta", "2h", 0.5, 0.5, 0.2985], ["O", "1d", 0.5, 0.5, 0.5], ["O", "2h", 0.5, 0.5, 0.1388], ["O", "4i", 0, 0.5, 0.3381]], "relaxed_in": "r²SCAN", "starting_structure": "a calculated one from the Open Quantum Materials Database"}, "values": {"has_imaginary_modes": true, "most_imaginary_frequency_cm-1": -156, "most_imaginary_at": "A", "highest_frequency_cm-1": 943, "optical_frequencies_at_gamma_cm-1": [-32, -32, 39, 39, 68, 81, 81, 117, 164, 173, 173, 184, 184, 197, 197, 218, 218, 249, 249, 293, 325, 426, 470, 546, 663, 663, 673, 673, 859, 927], "frequencies_at_zone_boundary_cm-1": {"A": [-156, -156, -139, -86, 48, 73, 73, 96, 96, 100, 127, 136, 136, 160, 182, 182, 278, 278, 292, 292, 362, 362, 440, 443, 443, 459, 466, 661, 667, 807, 832, 941, 942], "M": [-155, -155, -139, -86, 48, 73, 73, 100, 100, 100, 124, 128, 128, 163, 186, 186, 276, 276, 295, 295, 361, 361, 440, 443, 443, 457, 466, 661, 667, 804, 834, 940, 943], "R": [-91, 29, 54, 56, 67, 82, 89, 92, 94, 113, 156, 168, 184, 196, 197, 230, 237, 277, 308, 320, 325, 340, 364, 366, 376, 501, 501, 648, 659, 798, 820, 902, 904], "X": [-72, 29, 53, 56, 70, 78, 87, 90, 103, 107, 123, 170, 187, 193, 208, 223, 248, 277, 308, 317, 325, 340, 358, 370, 376, 499, 501, 648, 659, 796, 821, 898, 909], "Z": [-33, -33, 10, 10, 36, 36, 42, 81, 82, 82, 121, 166, 170, 170, 189, 189, 194, 194, 219, 219, 248, 248, 293, 325, 470, 470, 598, 663, 663, 673, 673, 922, 926]}, "dispersion_cm-1": {"(ζ, 0, 0)": {"ζ = 0": [-32, 0, 0, 0, 35, 39, 68, 81, 81, 81, 117, 164, 173, 176, 184, 184, 197, 218, 218, 245, 249, 293, 325, 411, 426, 470, 546, 663, 663, 673, 818, 859, 927], "ζ = 1/4*": [-12, 32, 48, 59, 62, 62, 82, 93, 111, 116, 141, 149, 189, 190, 193, 195, 215, 241, 271, 272, 275, 316, 354, 371, 386, 490, 516, 659, 669, 762, 825, 877, 916], "ζ = 1/2": [-72, 29, 53, 56, 70, 78, 87, 90, 103, 107, 123, 170, 187, 193, 208, 223, 248, 277, 308, 317, 325, 340, 358, 370, 376, 499, 501, 648, 659, 796, 821, 898, 909]}, "(ζ, ζ, 0)": {"ζ = 0": [-32, 0, 0, 0, 35, 39, 68, 81, 81, 81, 117, 164, 173, 176, 184, 184, 197, 218, 218, 245, 249, 293, 325, 411, 426, 470, 546, 663, 663, 673, 818, 859, 927], "ζ = 1/4": [-63, 45, 52, 59, 67, 72, 101, 112, 114, 115, 138, 148, 149, 153, 161, 232, 232, 233, 257, 278, 302, 325, 392, 393, 398, 481, 503, 665, 673, 792, 832, 899, 919], "ζ = 1/2": [-155, -155, -139, -86, 48, 73, 73, 100, 100, 100, 124, 128, 128, 163, 186, 186, 276, 276, 295, 295, 361, 361, 440, 443, 443, 457, 466, 661, 667, 804, 834, 940, 943]}, "(0, 0, ζ)": {"ζ = 0": [-32, -32, 0, 0, 0, 39, 39, 81, 81, 96, 117, 166, 173, 173, 184, 184, 197, 197, 218, 218, 249, 249, 293, 325, 469, 470, 598, 663, 663, 673, 673, 921, 927], "ζ = 1/4*": [-33, -33, 7, 7, 28, 38, 38, 82, 82, 89, 119, 166, 171, 171, 186, 186, 196, 196, 218, 218, 248, 248, 293, 325, 470, 470, 598, 663, 663, 673, 673, 921, 926], "ζ = 1/2": [-33, -33, 10, 10, 36, 36, 42, 81, 82, 82, 121, 166, 170, 170, 189, 189, 194, 194, 219, 219, 248, 248, 293, 325, 470, 470, 598, 663, 663, 673, 673, 922, 926]}}, "density_of_states": {"bin_width_cm-1": 50, "percent_of_modes": [5, 15, 12, 10, 7, 8, 6, 6, 3, 4, 2, 0, 0, 6, 0, 2, 4, 1, 5], "percent_imaginary": 4.2}, "mean_frequency_cm-1": null, "zero_point_energy_meV_per_atom": null, "vibrational_entropy_J_per_K_mol_atoms": null, "isochoric_heat_capacity_J_per_K_mol_atoms": null}, "ground_state": {"method": "r²SCAN", "program": "our DFT code", "energy_above_hull_meV_per_atom": 42, "magnetic_order_without_4f_moments": "none"}, "notes_on_the_results": {"notes": ["There are imaginary modes at 8 of the 8 wavevectors that were calculated. The lowest calculated mode is 156i cm⁻¹ at A. It has 85% of its kinetic energy on O and 14% on Nd. O moves furthest. So the crystal would distort at 0 K, unless zero-point motion prevents it. Heat can make such a structure stable, which harmonic phonons can't show.", "The optical frequencies at Γ are without the shift of the longitudinal modes, which takes none above the highest.", "The sums over the modes don't count as values, since they need every mode to be real. With every imaginary mode, which is 4.2% of all, taken as a real one of the same size, the sums over the zone give a mean frequency of 314 cm⁻¹, a zero-point energy of 58.4 meV per atom, and at 298 K an entropy of 27.2 and a heat capacity of 19.9 J/(K·mol of atoms). The lowest gap in the spectrum runs from 598 to 648 cm⁻¹."]}, "run_times": {"this_property": ["Our DFT code, r²SCAN single point, 13 runs (11 atoms, 128 k-points): 11 to 26 s each on 4 vCPUs (AMD EPYC), summing to 5.0 min.", "Our DFT code, r²SCAN single point, 35 runs: from 7 s (22 atoms, 64 k-points) to 39 s (44 atoms, 32 k-points) on 16 vCPUs (AMD EPYC), summing to 11 min.", "Our DFT code, r²SCAN DFPT permittivity and Born charges with their ground state (11 atoms, 100 k-points, 400-point k-mesh for the field's response in a reduced basis, 784-point k-mesh for the sum of the electric susceptibility): 64 s on 16 vCPUs (AMD EPYC).", "phonopy, phonon spectrum and thermal properties from given force constants (11 atoms): 2 s on 4 vCPUs (AMD EPYC).", "phonopy, phonon density of states from given force constants (11 atoms): 2 s on 4 vCPUs (AMD EPYC).", "phonopy, phonon dispersion from given force constants (11 atoms): 1 s on 4 vCPUs (AMD EPYC).", "Together these used 3.7 vCPU-hours."]}}